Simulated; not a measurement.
{"material": "amorphous SiO₂/largely crystalline HfO₂ with an oxide layer of Ta, at 3.6×10¹⁴ cations/cm²", "family": "thinner and thicker dipole layers between amorphous silica and largely crystalline hafnia", "design": {"dopant": "Ta", "codopant": null, "share": 50, "cations": 4}, "added_cations_1e14_per_cm2": {"Ta": 3.63}, "method": "Learned potentials made this structure. NEP89 quenched the two films, and PET-MAD relaxed them, and then, with every mass set to 25 u, melted the middle of the stack at 5000 K, held it at 3200 K for 4.5 ps, cooled it to 1400 K in 9 ps and then to 100 K, and relaxed it. r²SCAN at 500 eV (PAW, Γ point, dipole correction) then relaxed it for up to 12 steps, towards 0.12 eV/Å. Atoms tagged 0 stayed where the potentials put them, and those tagged 2 moved as one body. The undoped stacks' and crystalline oxides' values were calculated beforehand in the DFT code, with the same PAW files. A threshold shift is the vacuum step of a blank, which is the same stack with a layer of HfO₂, less this stack's. The blank's layer has as many cations as this one. What HSE06 adds to the blank is taken from a blank with eight. No cell was tested for whether bonds still join the silica to the hafnia.", "check_against_measurements": "At this dose the method failed its check. With La, Al and Y, mean shifts from the blank were 0.165 V off, where predicting no shift gives 0.166, though the three came out in the measured order. From the stack with no layer, which wasn't the check's zero, they were 0.05 V off. The measured values were interpolated or scaled from other doses, and the other elements and quantities are unchecked at this one. Measured with Ta alone, in other stacks: about +0.1 V from a cap of unknown dose (Sato et al., VLSI Symposium 2008).", "limits": "There is no silicon channel, gate metal or fixed charge, and the layer was put at the interface by hand. The potentials have no explicit long-range electrostatics. PET-MAD's energies favour large dipoles more than r²SCAN's do, so it probably exaggerates differences between layers. The slab's free faces can set its gap. The melt's height is fixed by an assumed volume for each oxide, which the added thickness mostly repeats.", "note": "This is one small glass. Its step scatters from glass to glass by 0.6 to 1.2 V, depending on the layer, so only the mean of many is a prediction. A state's shares are as the DFT code divides it among the atoms, and another division would give other shares.", "zero_of_the_shifts": "The blank only adds HfO₂ to HfO₂, which should shift nothing, yet its vacuum step lies 0.21 ± 0.05 V from that of the stack with no layer, for an unknown cause. So the zero of these shifts is unsure by about that much, and those from the blank were mostly more negative than the measured ones.", "threshold_shift_of_all_cells_V": {"mean": -0.264, "standard_error": 0.068, "cells": 128, "mean_from_the_stack_with_no_layer": -0.051}, "r2SCAN": {"vacuum_step_hafnia_less_silica_eV": -1.978, "slab_gap_eV": 3.766, "highest_filled_state_shares": {"O": 0.95, "Si": 0.01, "Hf": 0.03, "Ta": 0.01}, "lowest_empty_state_shares": {"O": 0.34, "Si": 0.0, "Hf": 0.12, "Ta": 0.54}, "threshold_shift_V": 0.468, "largest_force_left_eV_per_angstrom": 1.314, "dopants": {"Ta": {"effective_coordination_number": 5.43, "oxygen_bond_angstrom": 1.965, "share_of_its_oxygens_on_Si": 0.26, "share_of_its_oxygens_on_Hf": 0.78}}, "Si_O_Si_bridges": 43, "oxygens_on_one_Si": 10, "O_O_bonds": 0}, "structure_from_the_learned_potentials": {"cell_angstrom": [10.5, 10.5, 28.0], "elements": "O O O O O O Si O Si Si Si O O O O O Si Si Si O O O O O O Si Si Si O O O Si O O O O Si O O O O Si O O O O Si Si O O Si Si O O Si O O O O O Si Si Si Si O O O Si O O O Si O O Hf O O Hf O Hf O O O Hf O Hf O O O O Hf O Hf Hf Hf Hf O O O O O O Hf O O O Hf O Hf O O O O Hf O O Hf Hf O O O Hf O O Hf O Hf O O O Hf Hf O O O Hf Hf O O O O Hf O O O O O Ta Ta O O O O Ta O Ta O O", "tags": "10111001101101000101001001100010000101111001000010001111001111100101010121112212222122111221211121121122211112112222121221122112211122122111222111111111111111", "positions_angstrom": [[7.983, 2.763, 9.641], [5.072, 6.774, 6.399], [4.868, 5.626, 10.727], [8.058, 4.406, 11.679], [1.46, 9.057, 12.355], [7.881, 7.636, 6.062], [1.552, 8.604, 6.404], [5.863, 7.823, 10.556], [3.845, 4.882, 9.724], [4.148, 9.952, 6.237], [8.116, 9.446, 10.991], [2.397, 5.113, 10.422], [2.979, 3.093, 6.306], [5.35, 2.696, 15.23], [3.766, 5.393, 8.129], [9.77, 1.144, 8.494], [4.413, 2.364, 6.538], [4.708, 7.093, 11.389], [8.202, 1.289, 8.897], [4.332, 3.386, 10.037], [1.189, 4.68, 7.888], [5.832, 3.13, 6.23], [2.528, 2.943, 11.757], [2.469, 7.542, 7.269], [9.342, 5.638, 5.341], [1.873, 6.572, 10.912], [3.903, 2.311, 11.165], [9.357, 4.074, 5.787], [6.7, 7.83, 8.253], [0.802, 9.751, 7.268], [0.869, 6.876, 9.69], [0.252, 5.694, 8.749], [4.373, 0.968, 5.689], [9.897, 6.681, 7.749], [2.63, 5.498, 5.806], [8.335, 8.006, 10.274], [3.447, 0.871, 8.691], [8.297, 10.332, 14.425], [0.746, 9.884, 9.869], [7.364, 5.587, 9.528], [7.761, 7.84, 14.864], [7.42, 2.819, 6.51], [1.883, 1.278, 8.508], [2.537, 7.552, 14.343], [0.444, 3.66, 5.7], [4.423, 2.023, 8.126], [1.805, 4.212, 6.431], [0.62, 0.262, 8.507], [7.02, 9.362, 12.201], [3.784, 10.035, 7.829], [9.432, 7.019, 6.208], [6.34, 7.835, 6.676], [4.983, 7.186, 12.974], [9.815, 4.728, 9.661], [7.071, 7.182, 9.665], [1.113, 6.56, 12.345], [8.34, 2.939, 5.101], [7.462, 1.465, 7.443], [3.188, 7.546, 10.994], [3.742, 0.905, 10.318], [5.791, 1.988, 13.791], [8.414, 3.658, 13.076], [1.268, 7.819, 13.396], [3.541, 6.37, 6.854], [8.438, 3.956, 7.186], [7.723, 0.083, 9.861], [2.795, 9.296, 5.532], [8.294, 4.328, 10.079], [5.598, 9.187, 6.112], [9.476, 9.79, 11.758], [0.24, 7.899, 5.665], [0.544, 10.028, 11.469], [7.826, 3.114, 20.88], [1.266, 1.374, 18.874], [2.939, 6.568, 18.759], [6.019, 0.117, 18.033], [7.826, 10.115, 20.881], [3.987, 1.36, 21.378], [0.963, 3.063, 17.121], [1.322, 6.609, 22.473], [7.87, 1.362, 22.838], [10.354, 6.611, 21.079], [10.353, 3.111, 21.081], [7.943, 3.391, 18.566], [2.617, 4.86, 22.849], [1.322, 3.109, 22.473], [9.759, 2.825, 12.816], [6.0, 2.782, 18.007], [8.947, 1.354, 19.174], [7.869, 4.861, 22.836], [6.577, 3.108, 22.467], [3.816, 8.472, 19.205], [9.24, 4.86, 21.365], [5.332, 4.244, 16.447], [4.291, 6.876, 14.841], [7.874, 9.761, 18.742], [0.176, 1.36, 22.893], [8.912, 2.708, 17.056], [1.361, 7.871, 18.676], [5.43, 1.359, 22.899], [3.584, 4.967, 15.492], [5.31, 8.612, 15.419], [1.323, 10.108, 22.473], [0.175, 4.861, 22.895], [2.576, 6.613, 20.892], [9.177, 4.871, 19.239], [8.008, 6.004, 15.638], [3.532, 2.987, 17.177], [2.124, 3.567, 15.525], [10.352, 10.109, 21.082], [8.693, 10.339, 17.086], [5.987, 5.707, 15.236], [5.1, 10.109, 21.086], [6.576, 6.608, 22.466], [2.617, 1.363, 22.85], [5.429, 8.358, 22.898], [5.054, 8.711, 17.444], [9.24, 1.36, 21.366], [3.818, 1.511, 19.295], [2.575, 3.114, 20.89], [7.827, 6.613, 20.88], [10.157, 6.608, 18.616], [6.776, 8.207, 18.13], [2.617, 8.362, 22.847], [3.989, 8.359, 21.376], [9.239, 8.345, 19.274], [9.816, 9.655, 15.521], [5.429, 4.859, 22.898], [7.869, 8.361, 22.835], [0.002, 1.01, 15.566], [2.046, 9.885, 18.706], [2.211, 3.324, 18.796], [0.175, 8.358, 22.895], [5.1, 3.109, 21.086], [8.552, 4.76, 14.262], [6.577, 10.108, 22.468], [9.24, 8.359, 21.365], [1.357, 5.244, 18.571], [7.184, 4.839, 17.231], [3.527, 10.315, 17.288], [5.101, 6.608, 21.084], [3.987, 4.859, 21.377], [2.575, 10.116, 20.891], [3.782, 4.755, 19.221], [2.271, 1.973, 14.402], [4.049, 6.953, 17.095], [9.52, 6.642, 16.825], [10.269, 1.407, 17.427], [1.16, 2.58, 12.97], [7.236, 2.601, 13.453], [0.896, 0.973, 12.007], [0.069, 8.219, 14.388], [4.877, 2.192, 12.456], [6.821, 9.329, 14.064], [1.096, 4.217, 14.05], [4.679, 1.407, 17.708], [0.588, 9.956, 17.384], [5.721, 0.419, 14.177]]}, "structure_after_r2SCAN": {"cell_angstrom": [10.5, 10.5, 28.0], "elements": "O O O O O O Si O Si Si Si O O O O O Si Si Si O O O O O O Si Si Si O O O Si O O O O Si O O O O Si O O O O Si Si O O Si Si O O Si O O O O O Si Si Si Si O O O Si O O O Si O O Hf O O Hf O Hf O O O Hf O Hf O O O O Hf O Hf Hf Hf Hf O O O O O O Hf O O O Hf O Hf O O O O Hf O O Hf Hf O O O Hf O O Hf O Hf O O O Hf Hf O O O Hf Hf O O O O Hf O O O O O Ta Ta O O O O Ta O Ta O O", "tags": "10111001101101000101001001100010000101111001000010001111001111100101010121112212222122111221211121121122211112112222121221122112211122122111222111111111111111", "positions_angstrom": [[7.98, 2.732, 9.648], [5.072, 6.774, 6.399], [4.799, 5.457, 10.801], [7.991, 4.358, 11.642], [1.26, 8.555, 11.984], [7.881, 7.636, 6.062], [1.552, 8.604, 6.404], [5.804, 7.657, 10.448], [3.756, 4.813, 9.725], [4.148, 9.952, 6.237], [8.009, 9.408, 10.882], [2.299, 5.03, 10.39], [2.979, 3.093, 6.306], [5.181, 2.521, 15.345], [3.766, 5.393, 8.129], [9.77, 1.144, 8.494], [4.413, 2.364, 6.538], [4.682, 6.982, 11.329], [8.202, 1.289, 8.897], [4.059, 3.281, 10.098], [1.189, 4.68, 7.888], [5.832, 3.13, 6.23], [2.074, 2.551, 11.624], [2.469, 7.542, 7.269], [9.342, 5.638, 5.341], [1.816, 6.484, 10.942], [3.624, 2.194, 11.202], [9.357, 4.074, 5.787], [6.7, 7.83, 8.253], [0.802, 9.751, 7.268], [0.819, 6.863, 9.735], [0.252, 5.694, 8.749], [4.373, 0.968, 5.689], [9.897, 6.681, 7.749], [2.63, 5.498, 5.806], [8.293, 7.934, 10.261], [3.447, 0.871, 8.691], [8.124, 10.124, 14.25], [0.732, 10.022, 9.943], [7.324, 5.509, 9.463], [7.508, 7.566, 14.375], [7.42, 2.819, 6.51], [1.883, 1.278, 8.508], [2.51, 7.539, 14.254], [0.444, 3.66, 5.7], [4.423, 2.023, 8.126], [1.805, 4.212, 6.431], [0.62, 0.262, 8.507], [6.812, 9.405, 11.971], [3.784, 10.035, 7.829], [9.432, 7.019, 6.208], [6.34, 7.835, 6.676], [5.019, 7.286, 12.882], [9.799, 4.72, 9.65], [7.062, 7.097, 9.611], [1.171, 6.219, 12.425], [8.34, 2.939, 5.101], [7.462, 1.465, 7.443], [3.171, 7.405, 10.963], [3.702, 0.803, 10.321], [5.546, 1.912, 13.796], [8.252, 3.467, 12.972], [1.198, 7.603, 13.321], [3.541, 6.37, 6.854], [8.438, 3.956, 7.186], [7.683, 0.028, 9.744], [2.795, 9.296, 5.532], [8.286, 4.296, 10.052], [5.598, 9.187, 6.112], [9.333, 9.762, 11.696], [0.24, 7.899, 5.665], [0.426, 9.843, 11.514], [7.824, 3.129, 20.548], [1.164, 1.37, 18.632], [2.897, 6.58, 18.458], [6.066, 0.17, 17.574], [7.823, 10.13, 20.548], [3.985, 1.376, 21.045], [0.798, 3.123, 16.97], [1.32, 6.624, 22.14], [7.868, 1.378, 22.505], [10.352, 6.626, 20.746], [10.351, 3.126, 20.748], [7.84, 3.458, 18.293], [2.615, 4.875, 22.516], [1.32, 3.124, 22.141], [9.523, 2.523, 12.629], [5.888, 2.834, 17.861], [8.927, 1.345, 18.858], [7.867, 4.877, 22.503], [6.574, 3.124, 22.135], [3.767, 8.496, 18.894], [9.237, 4.876, 21.032], [5.103, 4.398, 16.492], [4.278, 6.834, 14.685], [7.9, 9.813, 18.424], [0.174, 1.375, 22.561], [8.766, 2.736, 16.792], [1.351, 7.932, 18.24], [5.428, 1.374, 22.566], [3.409, 5.032, 15.324], [5.258, 8.547, 15.27], [1.32, 10.124, 22.141], [0.173, 4.876, 22.562], [2.574, 6.628, 20.559], [9.168, 4.89, 18.926], [7.864, 5.885, 15.365], [3.379, 3.02, 16.947], [1.93, 3.714, 15.382], [10.35, 10.125, 20.749], [8.818, 10.294, 16.773], [5.841, 5.464, 14.966], [5.098, 10.125, 20.753], [6.574, 6.624, 22.134], [2.615, 1.378, 22.517], [5.427, 8.374, 22.566], [5.06, 8.736, 17.259], [9.238, 1.375, 21.033], [3.775, 1.478, 18.902], [2.572, 3.13, 20.558], [7.825, 6.629, 20.548], [10.131, 6.619, 18.26], [6.744, 8.26, 18.02], [2.615, 8.377, 22.514], [3.987, 8.375, 21.043], [9.264, 8.387, 18.936], [9.891, 9.881, 15.099], [5.427, 4.875, 22.566], [7.866, 8.376, 22.502], [-0.147, 1.304, 15.168], [2.057, 9.956, 18.332], [2.171, 3.268, 18.538], [0.173, 8.374, 22.563], [5.098, 3.125, 20.753], [8.493, 4.51, 14.189], [6.574, 10.124, 22.135], [9.238, 8.375, 21.032], [1.351, 5.282, 18.236], [7.007, 4.943, 17.106], [3.558, 10.306, 16.947], [5.099, 6.624, 20.751], [3.985, 4.874, 21.044], [2.572, 10.131, 20.558], [3.797, 4.769, 18.874], [2.309, 2.08, 14.428], [4.276, 6.793, 16.94], [9.389, 6.551, 16.525], [10.192, 1.474, 17.165], [0.906, 2.281, 13.078], [6.958, 2.555, 13.358], [0.812, 0.408, 12.7], [0.018, 8.177, 14.252], [4.515, 2.215, 12.563], [6.622, 9.18, 13.818], [0.736, 4.033, 13.923], [4.7, 1.443, 17.227], [0.73, 10.156, 16.869], [5.551, 0.325, 14.071]]}, "run_times": ["melt and quench of 2 cells with the learned potential PET-MAD, 64 runs (158 atoms): 1,997 to 5,531 s each on 4 vCPUs (AMD EPYC, Intel Xeon).", "r²SCAN relaxation, 128 runs (158 atoms): 118 to 1,079 s each on 16 vCPUs (AMD EPYC, Intel Xeon).", "HSE06 single point, 4 runs (158 atoms): 459 to 984 s each on 16 vCPUs (AMD EPYC, Intel Xeon)."]}